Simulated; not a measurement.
{"formula": "CaPbTeO6", "space_group": "P312", "property": "effective masses", "method": {"name": "r²SCAN without spin–orbit coupling or phonons, as the bare bands' conductivity masses, averaged over each edge's carriers at 300 K", "program": "The DFT code and BoltzTraP2 26.3.1", "known_error": "We have no test on bands as narrow as its holes', whose masses depend strongly on the functional, and whose real carriers often hop as small polarons, while in our tests the electrons' masses of 12 semiconductors were 8% off HSE06's."}, "notes": ["A carrier's mass is the harmonic mean over directions.", "The distance to the next band is the least at one k-point, among the states within 0.1 eV of the edge.", "Coordinates of k are in the reciprocal axes of the conventional cell.", "The remaining notes are on the crystal's structure and ground state.", "The gap in r²SCAN is typically 20 to 30% too narrow, by our tests."], "values": {"electron_mass_mₑ": 0.44, "electron_masses_by_direction_mₑ": {"in the ab plane": 0.39, "along c": 0.57}, "electron_density_of_states_mass_mₑ": 0.43, "effective_density_of_conduction_states_at_300_K_per_cm3": 7.2e+18, "conduction_bottom_at": "Γ", "distance_to_the_next_conduction_band_eV": 2.78, "hole_mass_mₑ": 6.3, "hole_masses_by_direction_mₑ": {"in the ab plane": 7.7, "along c": 4.7}, "hole_density_of_states_mass_mₑ": 8.9, "effective_density_of_valence_states_at_300_K_per_cm3": 6.7e+20, "valence_top_at": "near k = (0.66, −0.32, 0.21)", "distance_to_the_next_valence_band_eV": 0.07}, "structure": {"cell": {"a": 5.417, "c": 4.971}, "sites": [["Ca", "1a", 0, 0, 0], ["Pb", "1d", "1/3", "2/3", 0.5], ["Te", "1f", "2/3", "1/3", 0.5], ["O", "6l", 0.3786, 0.0322, 0.7214]], "relaxed_in": "r²SCAN", "starting_structure": "a calculated one, made by putting other elements into a structure from the Materials Project or the Crystallography Open Database and relaxing it with the learned potential PET-OMat"}, "ground_state": {"method": "r²SCAN", "program": "dft", "energy_above_hull_meV_per_atom": 7, "magnetic_order": "none"}, "notes_on_the_results": {"notes": ["The remaining notes are on the crystal's structure and ground state.", "The crystal lies 7 meV per atom above another structure of this formula, one from Alexandria in space group P-31c."]}, "run_times": {"this_property": ["r²SCAN single point with band energies, 3 runs (9 atoms, 81 k-points): from 7 s (bands at 1 k-point) to 16 s (bands at 70 k-points) on 4 vCPUs (Intel Xeon), summing to 36 s.", "r²SCAN single point with band energies, 3 runs (9 atoms, 81 k-points): from 10 s to 16 s (both of those: bands at 320 k-points) on 16 vCPUs (Intel Xeon), summing to 38 s.", "BoltzTraP2, band interpolation and Boltzmann transport (9 atoms, 5 bands, 318 irreducible k-points): 7 s on 4 vCPUs (Intel Xeon).", "Together these used 13 vCPU-minutes."]}}